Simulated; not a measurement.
{"film": "amorphous In–Ga oxide (In:Ga = 1:5)", "defect": "one added H", "method": "Plane-wave PAW DFT in VASP 6.6.1, with the potentials In_d, Ga_d_GW, Zn, O and H, at 450 eV, in a periodic amorphous cell of about 72 metal atoms, made self-consistent at the one k-point (¼, ¼, ¼). Each run begins with a rough one in PBEsol, which in a charged cell gives a BRMIX warning, as it starts from neutral atoms. Every run is a single point at a structure that r²SCAN relaxed in our DFT code, in a cell that a learned potential had quenched. A defect's structure is a minimum from a search about one site. It needn't be the lowest there, nor its charge the stable one. The cell has one defect for about 100 O, and a uniform background cancels any charge. Its O are matched to the perfect film's by the least movement, which also names any vacant site, and a distance from the defect is from the nearest of that site and its H. r²SCAN and LAK are meta-GGAs, and HSE06 is a screened hybrid. A quadrupole coupling, as NMR sees it, is C_Q = eQV_zz/h, where V_zz is the largest principal value in size of the electric field gradient at the nucleus, with the atoms at rest and no spin. η is that tensor's asymmetry, from 0 to 1, and near 1 the sign of C_Q means little. Q is 2.85783 for ²H, −25.58 for ¹⁷O, 772 for ¹¹⁵In, 107 for ⁷¹Ga and 122 for ⁶⁷Zn, in mb (Pyykkö, Mol. Phys. 116, 1328, 2018), the last good to 8%. The cores are frozen, so their polarisation is left out. The atoms described are any H, any hydroxyl's O, the nearest metal to any H on metal and, where electrons are trapped, the nearby metal or pair of metals whose spheres gain most s electrons in r²SCAN. Beside an H, those must also match the metals that hold the electrons in our DFT code. If that leaves no O or no metal, the most changed one is added, which is that within 4 Å whose 1s level the defect moves most, up or down. In, Ga and Zn count as bonded to O within 2.65, 2.35 and 2.5 Å, and to H within 2.45, 2.2 and 2.25, and H to O within 1.3.", "film's_making": "The film is modelled by 8 cubic, periodic and stoichiometric cells of 180 atoms, with no surface and no hydrogen of their own. A learned potential cooled each from a melt, at 10 K/ps from 1,900 to 700 K, at no pressure. r²SCAN relaxed the cells to zero pressure, though a cube keeps a shear stress of about 1 GPa, and aged them: it put a vacancy (neutral, and +2) or a proton at each O, or a hydride beside each metal atom, relaxed, undid that and relaxed again, and kept any form that was over 0.04 eV lower with no O–O or metal–metal bond. A wider search can still find lower ones. A sputtered or ALD film isn't made so, and its structure may differ.", "known_errors": "Against PySCF's r²SCAN with all electrons in 11 small molecules, the gradients at In, Ga and Zn were on average 10 to 12% too small with the usual potentials, and 2 to 4% with semicore ones, which free the next s and p shells. With either they were about 4% too small at O, and 3% too large at H. In four cells of amorphous InGaZnO₄, semicore potentials raised In's by 10%, Ga's by 9% and Zn's by 4%. No value here is corrected for that. In five defects' cells with the usual potentials, a cutoff of 600 eV or four k-points moved an element's in r²SCAN by under 1% on average. No larger cell was tried, and no second code has repeated a film.", "lab_check": "Against seven measured couplings of Zn, Ga and O in crystalline oxides and hydroxides, r²SCAN's median miss was 20%, which misses our bar of 15%, LAK's 20% and HSE06's 18%. r²SCAN's were 20 to 26% too small at three Ga, 43% at the one Zn, and up to 17% too large at three O. With semicore potentials, which we tried afterwards, its median miss was 18%. We found none at In or H, or in a film.", "series": "Quadrupole couplings: added H atoms in amorphous In–Ga oxide (In:Ga = 1:5)", "cell": {"name": "cell 6, site 127", "atoms_with_no_defect": "In12 Ga60 O108", "side_Å": 13.13, "film's_density_g/cm³": 5.5}, "charge": "−1", "hydrogen_is": "H on metal", "atoms_within_4_Å_of_the_defect_or_described_below,_by_their_numbers_in_this_cell,_xyz_in_Å": "H 180: 0.00 0.00 0.00; In 7: 1.03 -0.75 1.15; Ga 28: -1.24 1.83 -0.63; O 166: -1.95 -1.30 0.00; O 149: -1.71 1.49 1.07; O 144: 1.40 0.05 -2.10; O 162: -1.45 0.69 -2.09; O 138: 2.49 0.91 0.25; Ga 25: 1.82 1.62 -1.25; Ga 63: 1.44 -1.76 -1.82; O 94: 0.44 2.78 -0.82; O 127: 1.55 -2.49 -0.16; O 103: 1.05 0.78 2.64; Ga 44: -0.56 1.58 2.45; Ga 56: -2.58 -0.65 -1.53; O 159: -0.13 -1.97 2.65; O 136: 0.02 -2.02 -2.98; In 6: -0.05 0.10 -3.60; O 73: 2.78 -1.56 2.15; Ga 26: -3.11 -2.21 0.99", "about_this_form": ["This form came from a search for H on metal, which usually isn't the lowest at this charge: in r²SCAN a hydroxyl beside a metal–metal bond is often lower.", "The film doesn't go back once this defect is undone, so its changes include a lasting rearrangement."], "nuclei": [{"nucleus": "²H of atom 180", "is": "an H on metal", "neighbours_(and_how_many_O_each_metal_has)": "In at 1.72 Å (5 O); nearest O at 2.34 and 2.51 Å", "C_Q_MHz": {"r²SCAN": 0.069, "LAK": 0.072, "HSE06": 0.07}, "η": {"r²SCAN": 0.08, "LAK": 0.08, "HSE06": 0.09}}, {"nucleus": "¹⁷O of atom 166", "is": "the most changed O within 4 Å", "neighbours_(and_how_many_O_each_metal_has)": "Ga at 1.77 Å (4 O), Ga at 1.78 Å (4 O)", "from_the_defect_Å": 2.34, "in_the_perfect_film": "Ga at 1.83 Å (4 O), Ga at 1.84 Å (4 O), In at 2.19 Å (6 O)", "moved_from_there_Å": 0.21, "in_the_perfect_film_in_r²SCAN": {"C_Q_MHz": 5.87, "η": 0.26}, "C_Q_MHz": {"r²SCAN": 4.76, "LAK": 4.4, "HSE06": 4.95}, "η": {"r²SCAN": 0.96, "LAK": 0.99, "HSE06": 0.96}}, {"nucleus": "¹¹⁵In of atom 7", "is": "the nearest metal to an H on metal", "neighbours": "O at 2.14, 2.17, 2.24, 2.25 and 2.40 Å; H at 1.72 Å; nearest metal Ga at 3.11 Å", "from_the_defect_Å": 1.72, "in_the_perfect_film": "O at 2.12, 2.14, 2.19, 2.21, 2.22 and 2.25 Å; nearest metal Ga at 2.95 Å", "moved_from_there_Å": 0.95, "in_the_perfect_film_in_r²SCAN": {"C_Q_MHz": -119, "η": 0.17}, "C_Q_MHz": {"r²SCAN": -409, "LAK": -405, "HSE06": -429}, "η": {"r²SCAN": 0.68, "LAK": 0.67, "HSE06": 0.67}}], "other_atoms_within_4_Å": {"columns": "the atom (and its neighbours), its distance from the defect in Å, C_Q in MHz in the perfect film in r²SCAN, the same here in r²SCAN, LAK and HSE06, and η here in r²SCAN", "rows": ["Ga 28 (4 O) 2.30 17.3 22.6 22.7 23.4 0.97", "O 149 (Ga2, was InGa2) 2.51 -5.02 -6.19 -5.92 -6.37 0.85", "O 144 (InGa2) 2.52 4.84 -5.03 -4.84 -5.14 0.96", "O 162 (InGa2) 2.64 6.32 6.05 5.74 6.21 0.50", "O 138 (InGa2, was Ga2) 2.67 5.05 5.28 4.94 5.43 0.26", "Ga 25 (4 O) 2.74 -15.0 11.7 11.6 12.0 0.64", "Ga 63 (4 O, was 5 O) 2.90 -16.0 -16.4 -16.4 -17.2 0.38", "O 94 (Ga3) 2.93 5.43 5.92 5.56 6.11 0.63", "O 127 (InGa2) 2.93 4.40 3.84 3.57 3.99 0.43", "O 103 (InGa2) 2.95 6.27 5.94 5.55 6.14 0.97", "Ga 44 (4 O) 2.97 -19.2 -23.1 -23.2 -24.3 0.72", "Ga 56 (4 O) 3.07 19.3 21.5 21.3 22.2 0.85", "O 159 (InGa2) 3.30 6.06 5.70 5.35 5.93 0.56", "O 136 (InGa2) 3.60 5.51 4.83 4.43 5.07 0.77", "In 6 (6 O) 3.61 180 -154 -153 -161 0.09", "O 73 (In2Ga, was InGa2) 3.84 4.76 4.05 3.80 4.26 0.29", "Ga 26 (4 O) 3.94 5.3 -14.4 -14.4 -15.2 0.42"]}, "run_times": ["r²SCAN ground state, with core levels and field gradients, in VASP, 2 runs (180 to 181 atoms): 748 to 999 s each on 16 vCPUs (AMD EPYC, Intel Xeon).", "LAK ground state, with core levels and field gradients, in VASP (181 atoms): 1,100 s on 16 vCPUs (AMD EPYC).", "HSE06 ground state, with core levels and field gradients, in VASP (181 atoms): 3,410 s on 16 vCPUs (AMD EPYC)."]}